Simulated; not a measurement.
{"formula": "Al2TiO5", "space_group": "Cmcm", "property": "band gap under pressure", "method": {"name": "r²SCAN, from cells of slightly less and more volume with the shape and atoms relaxed, at 0 K", "program": "dft", "known_error": "In our tests of r²SCAN on nine mostly stiff crystals without moments, the gap's dE/d ln V was on average 1.0 eV from the measured one and its dE/dP 7 meV per GPa, though a soft crystal's error per GPa can be many times that."}, "notes": ["The remaining notes are on the crystal's structure and ground state.", "In a wide-gap oxide of Ti, V, Nb, Ta, Mo or W, the gap in r²SCAN is typically 0 to 15% below the measured edge of absorption, by our tests."], "caution": "Some of these results are doubtful; see the notes after them.", "structure": {"cell": {"a": 3.592, "b": 9.346, "c": 9.67}, "sites": [["Al", "8f", 0, 0.1405, 0.0557], ["Ti", "4c", 0, 0.8159, 0.25], ["O", "4c", 0, 0.2359, 0.25], ["O", "8f", 0, 0.0445, 0.617], ["O", "8f", 0, 0.3125, 0.5665]], "relaxed_in": "r²SCAN", "starting_structure": "a calculated one from the Materials Project"}, "values": {"gap_slope_with_pressure_meV_per_GPa": 0.6, "gap_slope_with_log_volume_eV": -0.12, "least_direct_gap_slope_with_log_volume_eV": -0.67, "hydrostatic_bulk_modulus_GPa": 200}, "ground_state": {"method": "r²SCAN", "program": "dft", "energy_above_hull_meV_per_atom": 22, "band_gap_eV": 3.47, "magnetic_order": "none"}, "notes_on_the_results": {"notes": ["With 2% less and more volume (steps of 0.02 in ln V), and the shape and atoms relaxed, the pressure changes by +4.18 and −3.83 GPa, which is a bulk modulus of 200 GPa. Each 1% of volume changes a by 0.20%, b by 0.37% and c by 0.43%.", "The r²SCAN gap changes by +2 meV when squeezed and by −3 meV when stretched, so dE/d ln V is −0.12 eV and dE/dP is 0.6 meV per GPa.", "The least direct gap changes by +12 meV when squeezed and by −15 meV when stretched, so its dE/d ln V is −0.67 eV and its dE/dP is 3.3 meV per GPa.", "A slope of under 1 eV in the volume is within the method's error, so even its sign is unsure."]}, "run_times": {"this_property": ["r²SCAN relaxation in a fixed cell, 8 runs (16 atoms, 288 k-points): from 8 s (3 steps) to 35 s (7 steps) on 16 vCPUs, summing to 2.3 min.", "r²SCAN single point with band energies, 3 runs (16 atoms, 80 k-points): from 11 s to 13 s (both of those: bands at 45 k-points) on 4 vCPUs (Intel Xeon), summing to 37 s.", "Together these used 39 vCPU-minutes."]}}